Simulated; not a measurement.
{"formula": "C7H10N2O2", "space_group": "P-1", "property": "Bader charges", "method": {"name": "r²SCAN+rVV10, with Bader's analysis of the density", "program": "our DFT code", "known_error": "In our tests on over 100 crystals, our DFT code's and VASP's mean charges of an element differed by 0.01 e in the median, and by about 0.3 e at most, in perchlorates, where our DFT code's match a calculation with all the electrons."}, "notes": ["Sites are numbered by element in the order of the structure's list, and are given only where an element's atoms differ by 0.05 e or more.", "A Bader charge is not an oxidation state: in a salt it's usually smaller, and in an alloy it also counts how the atoms share the space.", "Our own script averages the atoms' charges, and gives any maximum of the density on a bond between two like atoms of a non-metal or metalloid to those atoms.", "The remaining notes are on the crystal's structure and ground state.", "In a crystal of molecules, the gap in r²SCAN+rVV10 was typically 35 to 45% narrower than by G₀W₀ in our tests."], "values": {"mean_charges_e": {"C": 0.6, "H": 0.08, "O": -1.2, "N": -1.31}, "charges_of_unlike_sites_e": {"C1": 0.32, "C2": 0.9, "C3": 0.1, "C4": 0.6, "C5": 0.32, "C6": 1.6, "C7": 0.39, "H1": 0.03, "H2": 0.08, "H3": 0.09, "H4": 0.17, "H5": 0.08, "H6": 0.06, "H7": 0.06, "H8": 0.04, "H9": 0.09, "H10": 0.09, "O1": -1.15, "O2": -1.25}, "mean_basin_volumes_Å3": {"C": 8.6, "H": 6.0, "O": 15.7, "N": 16.3}}, "structure": {"cell": {"a": 6.9, "b": 7.312, "c": 8.158, "alpha": 97.93, "beta": 93.96, "gamma": 113.92}, "sites": [["C", "2i", 0.0108, 0.1926, 0.3078], ["C", "2i", 0.0737, 0.368, 0.802], ["C", "2i", 0.1102, 0.7461, 0.1305], ["C", "2i", 0.1133, 0.7962, 0.9716], ["C", "2i", 0.2663, 0.2856, 0.1027], ["C", "2i", 0.3177, 0.794, 0.2247], ["C", "2i", 0.4938, 0.7519, 0.4653], ["H", "2i", 0.0704, 0.0829, 0.3407], ["H", "2i", 0.0959, 0.3373, 0.3941], ["H", "2i", 0.1595, 0.8644, 0.6837], ["H", "2i", 0.2703, 0.8589, 0.9316], ["H", "2i", 0.2707, 0.2351, 0.9719], ["H", "2i", 0.3562, 0.4506, 0.1345], ["H", "2i", 0.3444, 0.2164, 0.178], ["H", "2i", 0.3981, 0.0868, 0.5061], ["H", "2i", 0.428, 0.3307, 0.6043], ["H", "2i", 0.4456, 0.6925, 0.5779], ["O", "2i", 0.2969, 0.7216, 0.3688], ["O", "2i", 0.4914, 0.887, 0.1812], ["N", "2i", 0.0463, 0.2216, 0.1371], ["N", "2i", 0.2203, 0.4677, 0.7432]], "relaxed_in": "r²SCAN+rVV10", "starting_structure": "a measured one from the Crystallography Open Database"}, "ground_state": {"method": "r²SCAN+rVV10", "program": "our DFT code", "energy_above_hull_meV_per_atom": 230, "magnetic_order": "none"}, "notes_on_the_results": {"notes": ["The remaining notes are on the crystal's structure and ground state.", "Its volume ends 9% smaller and its cell's b ends 6% shorter than in the measured structure from which it began. The calculation leaves out thermal and zero-point expansion."]}, "run_times": {"this_property": ["Our DFT code, r²SCAN+rVV10 single point with Bader charges (42 atoms, 120 k-points): 35 s on 16 vCPUs (Intel Xeon)."]}}